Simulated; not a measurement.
{"formula": "Ba3Si2As4", "space_group": "C2/c", "property": "point defect", "of": {"defect": "Ge on As's site", "site": ["As", "8f", 0.2455, 0.198, 0.2945]}, "method": {"name": "r²SCAN+rVV10 supercell at one k-point, searched from several starting structures in PBEsol, corrected for its size, and set against HSE06's band edges", "program": "VASP 6.6.1, with our DFT code for the band edges and the permittivity, and pydefect 0.10.1 for the correction", "known_error": "Twenty-four acceptors' levels were 0.26 eV from measured ones on average, and mostly too deep; formation energies were 0.5 eV off for Schottky and Frenkel pairs, nearly all in halides, and a like calculation of neutral oxygen vacancies was 0.8 eV off."}, "caution": "Some of these results are doubtful; see the notes after them.", "structure": {"cell": {"a": 9.566, "b": 17.481, "c": 7.718, "beta": 122.58}, "sites": [["Ba", "4e", 0, 0.0565, 0.25], ["Ba", "4e", 0, 0.5659, 0.25], ["Ba", "4e", 0, 0.8097, 0.25], ["Si", "8f", 0.148, 0.3186, 0.3435], ["As", "8f", 0.2394, 0.4276, 0.2545], ["As", "8f", 0.2455, 0.198, 0.2945]], "relaxed_in": "r²SCAN+rVV10", "starting_structure": "a measured one from the Crystallography Open Database"}, "values": {"host_band_gap_eV": 1.32, "stable_charges": [1, 0, -1], "transition_levels": [{"charges": "+1/0", "above_valence_band_eV": 0.18, "below_conduction_band_eV": 1.15}, {"charges": "0/-1", "above_valence_band_eV": 0.85, "below_conduction_band_eV": 0.47}], "formation_energy_with_fermi_level_at_valence_band_top_eV": {"+1": 1.01, "0": 1.18, "-1": 2.04}, "formation_energy_with_fermi_level_in_mid_gap_eV": 1.18, "growth_for_these_energies": {"favours_the_defect": "most", "chemical_potentials_from_elements_at_0_K_eV": {"Ge": 0.0, "As": -0.52}, "in_equilibrium_with": ["elemental Ge", "elemental Si", "solid Ba₂SiAs₂ (structure by analogy)"]}, "unpaired_electrons": {"+1": 0, "0": 1, "-1": 0}, "capture_of_a_carrier": {"charge_before": -1, "captures": "hole", "zero_phonon_line_eV": 0.85, "relaxation_energy_eV": 0.23, "mean_phonon_energy_meV": 26, "huang_rhys_factor": 8.9, "classical_barrier_to_nonradiative_capture_eV": 0.41, "emission_peak_if_radiative_eV": 0.62, "emission_width_at_300_K_eV": 0.27}}, "ground_state": {"method": "r²SCAN+rVV10", "program": "our DFT code", "energy_above_hull_meV_per_atom": 0, "magnetic_order": "none"}, "notes_on_the_results": {"notes": ["Charges from +1 to −1 were calculated, in a supercell of 54 atoms whose images lie 10.9 Å apart. There, at one mean-value k-point, away from Γ, VASP relaxed ten defect structures with PBEsol, and then, with r²SCAN+rVV10, the best at each charge that the defect held. A relaxation stops, often at its first step in the second functional, once it is predicted to gain under 4 meV more in the first or 8 meV in the second, and that gain is counted. One that runs out of steps may have up to 50 meV left. The size correction (after Kumagai and Oba) uses a static permittivity of 16 to 21 by axis. Of two sites it is on the one that is lowest at a charge of −1, by 0.34 eV in PBEsol. Its other charges were started only there, and on another site its levels may differ.", "Aligned by the mean electrostatic potential, HSE06's valence-band top lies 0.21 eV below r²SCAN+rVV10's, and its conduction-band bottom 0.15 eV above r²SCAN+rVV10's, whose gap is 0.97 eV with the supercell's settings. Unless it is said below, a deep level stays put while those edges move, so its depth changes by that edge's shift.", "At a charge of −1, it has 2 Si at 2.43 Å, where As had 2 Si at 2.42 Å. At a charge of 0, with one unpaired electron and 59% of the atoms' spin on one Ge, it has 2 Si at 2.46 Å, where As had 2 Si at 2.42 Å. At a charge of +1, it has 2 Si at 2.45 to 2.54 Å and 1 As at 2.83 Å, where As had 2 Si at 2.42 Å, and lies 0.8 Å off the site, and one As atom has moved 0.8 Å towards the defect's site.", "At a charge of −1 the defect can capture a hole from the valence-band top, which frees 0.85 eV. The atoms then move, by 2.7 amu^½ Å in mass-weighted distance, and give 0.23 eV to phonons, so the emission peaks at 0.62 eV. Of that relaxation, 0.09 eV is the correction for the cell's size, mostly for the ions' polarisation beyond it. The motion and its forces are only those within the cell. By the forces that set off that motion, the phonons' mean energy is 26 meV, and so the Huang–Rhys factor is 8.9. That makes the band 0.19 eV wide at half its height in the cold, and 0.27 eV at 300 K. The two states' parabolas cross 0.41 eV up, which is the classical barrier to capture without light. Any error in HSE06's gap passes into these energies. Stiff modes rule the phonons' mean energy, so the Huang–Rhys factor is a lower bound. In our tests in GaN, this method's emission peaks were 0.15 to 0.9 eV too low.", "The level (+1/0) lies inside r²SCAN's own valence band, and would leave the gap if it moved with that edge to HSE06's. Only the nearest neighbours are listed, so longer bonds may be left out.", "The remaining notes are on the crystal's structure and ground state.", "At its size, the gap in r²SCAN+rVV10 is typically 20 to 40% too narrow, by our tests, and can be under half the real one."]}, "run_times": {"this_property": ["Our DFT code, r²SCAN single point (18 atoms, 3×3×3 k-mesh): 14 s on 4 vCPUs (AMD EPYC).", "Our DFT code, r²SCAN single point (18 atoms, 80 k-points): 10 s on 16 vCPUs (AMD EPYC).", "Our DFT code, r²SCAN single point with band energies, 4 runs (18 atoms, 3×3×3 k-mesh): from 8 s (bands at 15 k-points) to 19 s (bands at 71 k-points) on 16 vCPUs (AMD EPYC), summing to 46 s.", "Our DFT code, r²SCAN single point with band energies (18 atoms, 36 k-points, bands at 4 k-points): 11 s on 4 vCPUs (AMD EPYC 9R45).", "Our DFT code, HSE06 single point with band energies (18 atoms, 36 k-points, bands at 4 k-points): 2.5 min on 32 vCPUs (AMD EPYC).", "Our DFT code, r²SCAN DFPT Γ-point phonons, permittivity and Born charges with their ground state (18 atoms, 48 k-points, further k-points of its own for the field's response): 9 s on one H100 GPU.", "pydefect, finite-size charge corrections, 10 runs: 2 to 3 s each on 4 vCPUs (AMD EPYC), summing to 22 s.", "Its runs, timed or not, include those on the perfect crystal, and any on an element, but not those behind its hull of competing phases."]}}